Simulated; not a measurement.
{"formula": "Fe2B2O5", "space_group": "P-1", "property": "relaxed structure and ground state", "method": {"name": "HSEsol", "program": "dft", "in_general": "The crystal is relaxed with density functional theory in a plane-wave PAW code, using HSEsol, a hybrid of PBEsol with a quarter of exact exchange at short range, with spin. DFT starts from a learned potential's guess (PET-MAD or PET-OMat) where that lies near the starting structure, and from the starting structure too where the guess goes far. A few collinear magnetic orders are tried wherever a moment survives, and the relaxation keeps the starting symmetry unless such an order lowers it. All this is at 0 K, for perfectly ordered crystals, without zero-point energy, spin–orbit coupling, a Hubbard U or long-range dispersion forces. Here r²SCAN relaxes each crystal first and searches its magnetic orders. HSEsol then relaxes it again on a coarser k-mesh, and its energy is corrected to the usual mesh by the change that r²SCAN shows between the two. In HSE06, where we tested it, that leaves an error of about 2 meV per atom in an insulator, and up to 20 in a metal. Where both functionals give a crystal no moments and a gap of over 0.15 eV, and r²SCAN shows that the coarser mesh displaces its structure, that is corrected in the same way.", "caveats": ["HSEsol keeps HSE06's screening length, which HSE06's authors chose partly by its agreement with 13 solids' measured band gaps, and this crystal may have been among them."]}, "values": {"volume_Å3_per_atom": 9.81, "density_g_per_cm3": 4.01, "formation_energy_eV_per_atom": -2.142, "band_gap_eV": 3.29, "least_direct_gap_eV": 3.38, "magnetic_order": "antiferromagnetic", "net_spin_moment_μB_per_formula_unit": 0.0, "largest_atomic_spin_moment_μB": 3.41}, "structure": {"cell": {"a": 3.224, "b": 6.096, "c": 9.281, "alpha": 104.36, "beta": 90.49, "gamma": 91.7}, "sites": [["Fe", "2i", 0.2379, 0.3639, 0.1007], ["Fe", "2i", 0.2641, 0.7898, 0.6381], ["B", "2i", 0.3033, 0.3203, 0.6456], ["B", "2i", 0.3359, 0.8758, 0.169], ["O", "2i", 0.2142, 0.0884, 0.1798], ["O", "2i", 0.2352, 0.2736, 0.4984], ["O", "2i", 0.257, 0.5266, 0.7402], ["O", "2i", 0.2609, 0.6903, 0.0559], ["O", "2i", 0.4364, 0.1409, 0.7034]], "relaxed_in": "HSEsol", "starting_structure": "a calculated one from the Materials Project", "before_relaxation": {"space_group": "P-1", "cell": {"a": 3.212, "b": 6.18, "c": 9.302, "alpha": 104.31, "beta": 90.26, "gamma": 91.57}, "sites": [["Fe", "2i", 0.241, 0.363, 0.1009], ["Fe", "2i", 0.2489, 0.7955, 0.6412], ["B", "2i", 0.3022, 0.3229, 0.6447], ["B", "2i", 0.3427, 0.8731, 0.1682], ["O", "2i", 0.2337, 0.0867, 0.178], ["O", "2i", 0.2376, 0.2768, 0.4969], ["O", "2i", 0.2536, 0.527, 0.7396], ["O", "2i", 0.2562, 0.6892, 0.0566], ["O", "2i", 0.4327, 0.1441, 0.703]]}}, "notes_on_the_results": {"notes": ["Relaxed Fe₂B₂O₅: space group P-1, 18 atoms in the primitive cell, 9.81 Å³ per atom, 4.01 g/cm³", "Neighbours: Fe1 and Fe2 have 6 O at 1.99 to 2.34 Å. B1 and B2 have 3 O at 1.34 to 1.41 Å. O1 has 1 B at 1.35 Å and 3 Fe (1 at 1.99, 1 at 2.30 and 1 at 2.34 Å). O2 has 1 B at 1.34 Å and 2 Fe at 2.01 and 2.05 Å. O3 and O4 have 1 B at 1.35 to 1.36 Å and 3 Fe at 2.05 to 2.19 Å. O5 has 2 B at 1.41 Å (135° apart) and 1 Fe at 2.13 Å. The shortest Fe–Fe distance is 3.20 Å.", "Formation energy: −2.142 eV per atom, from ferromagnetic bcc Fe (space group Im-3m), α-rhombohedral B (space group R-3m) and O₂ molecules.", "Magnetism: antiferromagnetic, with no net moment. Spins are parallel out to 3.25 Å, and opposed in all of the Fe2–Fe2 pairs at 4.13 Å and in all at 4.15 Å. The spins form alternating (011) layers, 4.5 Å apart. The moments within atomic spheres, whose radii are about 0.4 of each atom's shortest bond and so grow with it, are Fe1 ±3.41, Fe2 ±3.40, O1 ±0.07, O2 ±0.05, O3 ±0.07, O4 ±0.07 μB. r²SCAN searched the magnetic orders from 35 collinear starts, and its best with opposed spins was then relaxed in HSEsol, as were parallel spins. In HSEsol it lies 4.8 meV per Fe below them. In r²SCAN itself, the best order with opposed spins lies 6.7 meV per Fe below parallel spins.", "r²SCAN had relaxed the crystal to 9.99 Å³ per atom.", "Band gap (HSEsol): 3.29 eV, indirect. The least direct gap is 3.38 eV. That is in the zone of the magnetic cell, which is twice as large as the crystal's primitive cell and folds its bands. On this structure r²SCAN's gap is 0.74 eV, and direct."]}, "run_times": {"this_calculation": ["The learned potential PET-OMat, first guess at the structure, which DFT may not use (18 atoms): 10 s on 4 vCPUs (AMD EPYC).", "r²SCAN single point, 24 runs (spin-polarised): from 9 s (36 atoms, 40 k-points, light settings) to 31 s (36 atoms, 120 k-points) on 16 vCPUs, summing to 6.1 min.", "r²SCAN single point, 20 runs: from 5 s (18 atoms, 80 k-points, light settings) to 2.0 min (36 atoms, 120 k-points, spin-polarised) on 4 vCPUs, summing to 15 min.", "r²SCAN single point, 4 runs (36 atoms, spin-polarised, light settings): from 3 s (45 k-points) to 4 s (40 k-points) on one H100 GPU, summing to 13 s.", "r²SCAN relaxation (18 atoms, 108 k-points, spin-polarised, 10 steps): 51 s on 16 vCPUs (AMD EPYC).", "HSEsol single point, 2 runs (36 atoms, 32 k-points, spin-polarised): 12 to 15 min each on 32 vCPUs (AMD EPYC).", "HSEsol single point, 2 runs (18 atoms, 64 k-points, spin-polarised): 5.4 to 12 min each on 16 vCPUs (AMD EPYC).", "PBEsol+U single point, 4 runs (spin-polarised): from 5 s (18 atoms, 20 k-points) to 39 s (36 atoms, 12 k-points) on 4 vCPUs, summing to 63 s.", "PBEsol+U search for the lowest filling of the orbitals, 2 runs (spin-polarised, light settings): 65 s (18 atoms, 20 k-points) and 83 s (36 atoms, 12 k-points) on 4 vCPUs.", "HSEsol relaxation (36 atoms, 32 k-points, spin-polarised, 8 steps): 86 min on 32 vCPUs (AMD EPYC).", "HSEsol relaxation (18 atoms, 64 k-points, spin-polarised, 7 steps): 35 min on 16 vCPUs (AMD EPYC).", "r²SCAN single point with band energies, 2 runs (36 atoms, 120 k-points, spin-polarised): 33 s (bands at 53 k-points) and 3.3 min (bands at 228 k-points) on 16 vCPUs.", "HSEsol single point with band energies (36 atoms, 20 k-points, bands at 3 k-points, spin-polarised): 16 min on 16 vCPUs (AMD EPYC).", "Together these used 83 vCPU-hours and 13 s of an H100."]}}